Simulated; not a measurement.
{"formula": "Rb2BiMg3F12", "space_group": "R-3m", "property": "relaxed structure and formation energy", "method": {"name": "r²SCAN", "program": "dft", "known_error": "On oxides and halides in our tests, it missed measured formation enthalpies by 0.07 eV per atom and volumes by 1% on average. Its competing phases and elements may have used any of our builds. Put on one zero, their energies agreed within 0.13 meV per atom in nine of ten, but about one magnetic run in fifty ended in another state."}, "notes": ["A learned potential took the relaxation's first steps, and DFT finished it. No distortion of lower symmetry was looked for, except any that an order of spins or orbitals brings, so the crystal may be unstable against one.", "The values with spin–orbit coupling rest on a further run, with no atom moved and the spins started along c. All the others leave it out. In our tests on four compounds of Pb, formation energies lay 0.12 eV per atom below measured enthalpies on average without the coupling, and 0.03 below with it.", "Without spin–orbit coupling, which lowers free atoms of Tl, Pb, Bi and Po, the cohesive energy is too high.", "A label such as F1 counts that element's sites, in the structure's order.", "The formation energy is relative to bcc Rb, rhombohedral Bi, hcp Mg and F₂ molecules.", "Our list of phases has no other structure of this formula, so none was compared.", "Its gap is called direct or indirect in the zone of the magnetic cell, which is twice as large as the crystal's primitive cell and folds its bands.", "r²SCAN can choose the wrong magnetic order, or give one to a crystal that really has none."], "caution": "Some of these results are doubtful; see the notes after them.", "values": {"formation_energy_eV_per_atom": -3.178, "energy_above_hull_meV_per_atom": 82, "cohesive_energy_eV_per_atom": 4.26, "band_gap_eV": 0.66, "gap_is_direct": false, "least_direct_gap_eV": 0.68, "density_g_per_cm3": 3.89, "volume_Å3_per_atom": 16.15, "magnetic_order": "antiferromagnetic", "kind_of_order_is_decided_in_this_method": false, "net_moment_μB_per_formula_unit": 0.0, "formation_energy_with_spin_orbit_eV_per_atom": -3.146, "band_gap_with_spin_orbit_eV": 0.66, "dimensions_of_bonding": 3, "is_polar": false, "nearest_neighbours_Å": {"Mg–F": 1.93, "Bi–F": 2.14, "Rb–F": 3.05}, "neighbours": {"Rb": "9 F (3 at 3.05, 3 at 3.22 and 3 at 3.40 Å) [6 more F at 3.69 Å]", "Bi": "6 F at 2.14 Å [BiF₆ octahedron, angles 83 to 97°]", "Mg": "6 F (4 at 1.93 and 2 at 2.07 Å) [MgF₆ octahedron, angles 85 to 95°]", "F1": "2 Mg at 1.93 Å (144° apart) and 2 Rb at 3.05 and 3.22 Å", "F2": "1 Mg at 2.07 Å, 1 Bi at 2.14 Å and 1 Rb at 3.40 Å"}, "shortest_distances_of_other_pairs_Å": {"Rb–Rb": 3.52, "Mg–Mg": 3.66, "Bi–Mg": 3.77}, "lowest_mixture_of_other_formulas": [{"formula": "RbMgF3", "space_group": "Pm-3m", "share_of_atoms": 0.37, "formation_energy_eV_per_atom": -3.541, "structure_is_from": "the Materials Project"}, {"formula": "MgF2", "space_group": "P4_2/mnm", "share_of_atoms": 0.278, "formation_energy_eV_per_atom": -3.835, "structure_is_from": "the Materials Project"}, {"formula": "RbBiF6", "space_group": "R-3", "share_of_atoms": 0.222, "formation_energy_eV_per_atom": -2.399, "structure_is_from": "the Materials Project"}, {"formula": "RbBi3F10", "space_group": "Fm-3m", "share_of_atoms": 0.13, "formation_energy_eV_per_atom": -2.698, "structure_is_from": "the Materials Project"}], "energy_above_that_mixture_meV_per_atom": 82}, "structure": {"cell": {"a": 7.328, "c": 18.755}, "sites": [["Rb", "6c", 0, 0, 0.4063], ["Bi", "3a", 0, 0, 0], ["Mg", "9d", 0.5, 0, 0.5], ["F", "18h", 0.1288, 0.8712, 0.1749], ["F", "18h", 0.1463, 0.8537, 0.9429]], "relaxed_in": "r²SCAN", "before_relaxation": {"source": "a calculated one from the Alexandria database", "space_group": "R-3m", "cell": {"a": 7.432, "c": 19.142}, "sites": [["Rb", "6c", 0, 0, 0.4049], ["Bi", "3a", 0, 0, 0], ["Mg", "9d", 0.5, 0, 0.5], ["F", "18h", 0.1287, 0.8713, 0.1762], ["F", "18h", 0.146, 0.854, 0.9426]]}}, "notes_on_the_results": {"notes": ["The hull is built from a list of measured and predicted phases of these elements, in the same method. Most of those were relaxed by a learned potential and then loosely by DFT, which in a few left the potential's cell as it was. Unlike the crystal, the competing phases and elements weren't searched for opposed orders of spins that no one atom holds, which could lower some of them.", "Through its 6 F, Bi shares corners with 6 Mg. Through its 6 F, Mg shares corners with 2 Bi and 4 Mg (Mg–F–Mg 144°). That count leaves out Rb.", "The magnetic order is undecided, since the lowest states are too close to rank with confidence. Each spin is spread over several atoms or lies between them. The spin density's absolute value adds up to 1.12 μB per formula unit, and the moments within atomic spheres, without their signs, to 0.89. The state that counts as parallel spins has a net moment of 1.00 μB per formula unit.", "Spin–orbit coupling changes the gap by at most a third, and on average narrows the direct gaps by under a third of the least one, so the bands are taken not to be inverted by it. Its band edges weren't searched for again with spin–orbit coupling, so its gap with that may be too wide.", "Where a spin is spread over several atoms, as here, the gap in r²SCAN was typically about half of HSE06's in our tests.", "By the formula's charges, its Bi has a partly filled s shell, so in the real crystal those ions may split into two valences, and have no moments. In our tests the lowest forms of BaBiO₃, SrBiO₃ and BiO₂ had two Bi sites and no moments."]}, "run_times": {"relaxation_and_ground_state": ["The learned potential PET-MAD, first guess at the structure, which DFT may not use (18 atoms): 12 s on 4 vCPUs (AMD EPYC).", "r²SCAN single point, 4 runs (18 atoms): from 6 s (50 k-points, light settings) to 12 s (4×4×4 k-mesh, spin-polarised, light settings) on 4 vCPUs (AMD EPYC), summing to 39 s.", "r²SCAN single point, 5 runs: from 4 s (36 atoms, 25 k-points, spin-polarised, light settings) to 7 s (36 atoms, 32 k-points, spin-polarised, light settings) on 16 vCPUs (AMD EPYC), summing to 30 s.", "r²SCAN relaxation (18 atoms, 4×4×4 k-mesh, spin-polarised, 7 steps): 10 s on 16 vCPUs (AMD EPYC).", "r²SCAN single point, 15 runs (spin-polarised): from 13 s (18 atoms, 16 k-points, light settings) to 2.8 min (36 atoms, 64 k-points) on 4 vCPUs (Intel Xeon), summing to 16 min.", "r²SCAN single point with band energies (36 atoms, 64 k-points, bands at 47 k-points, spin-polarised): 30 s on 16 vCPUs (Intel Xeon).", "r²SCAN single point with band energies, 2 runs (36 atoms, spin-polarised): 88 s (64 k-points, bands at 18 k-points) and 99 s (25 k-points, bands at 10 k-points) on 4 vCPUs (Intel Xeon).", "r²SCAN+SOC single point with band energies (36 atoms, 25 k-points, bands at 10 k-points): 9.7 min on 4 vCPUs (Intel Xeon).", "Together these used 2.3 vCPU-hours."]}}